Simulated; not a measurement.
{"formula": "CsMg4SbAs2", "space_group": "P4/mmm", "property": "band gap", "method": {"name": "HSE06, without phonons or spin–orbit coupling, but for the values that name the coupling", "program": "dft", "known_error": "In our tests on 150 semiconductors to which it gave 1 to 4 eV, HSE06 missed the measured gap by 0.3 eV on average, and was up to about 1 eV too narrow in ionic ones."}, "notes": ["The change that spin–orbit coupling makes to the gap is from HSE06 made self-consistent with it.", "In our tests on 16 gaps under 4 eV, HSE06 with the coupling was 0.2 eV narrower than measured on average, and it can be 1 eV narrower in an ionic crystal."], "structure": {"cell": {"a": 4.544, "c": 10.981}, "sites": [["Cs", "1a", 0, 0, 0], ["Mg", "4i", 0, 0.5, 0.3319], ["Sb", "1b", 0, 0, 0.5], ["As", "2h", 0.5, 0.5, 0.2117]], "relaxed_in": "r²SCAN+rVV10", "starting_structure": "a calculated one from the Open Quantum Materials Database"}, "values": {"band_gap_eV": 1.53, "gap_type": "direct", "valence_top_at": "Γ", "conduction_bottom_at": "Γ", "least_direct_gap_eV": 1.53, "band_gap_with_spin_orbit_eV": 1.43, "least_direct_gap_with_spin_orbit_eV": 1.43}, "ground_state": {"method": "r²SCAN+rVV10", "program": "dft", "energy_above_hull_meV_per_atom": 31, "band_gap_eV": 1.3, "band_gap_with_spin_orbit_eV": 1.22, "magnetic_order": "none"}, "run_times": {"this_property": ["HSE06 single point with band energies, 2 runs (8 atoms): 9 s (16 k-points, bands at 1 k-point) and 20 s (72 k-points, bands at 4 k-points) on 16 vCPUs (Intel Xeon).", "HSE06+SOC single point with band energies (8 atoms, 16 k-points, bands at 1 k-point): 45 s on 16 vCPUs (Intel Xeon).", "Together these used 20 vCPU-minutes."]}}